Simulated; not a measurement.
{"formula": "Cs2IrCl2F4", "space_group": "I4/mmm", "property": "relaxed structure and formation energy", "method": {"name": "r²SCAN+rVV10", "program": "Our DFT code, and our DFT code for spin–orbit coupling, in r²SCAN's locally collinear form"}, "notes": ["A learned potential took the relaxation's first steps, and DFT finished it. No distortion of lower symmetry was looked for, except any that an order of spins or orbitals brings, so the crystal may be unstable against one.", "The values with spin–orbit coupling rest on a further run, with no atom moved and the spins started along c. All the others leave it out. In our tests on six compounds, our DFT code and VASP differed by 0.01 eV per atom on average in the coupling's effect on the formation energy.", "The hull is built from a list of measured and predicted phases of these elements, in the same method. Most of those were relaxed by a learned potential and then loosely by DFT, which in a few left the potential's cell as it was.", "In our tests the cohesive energies of 22 transition metals missed by 0.4 eV per atom on average, and a compound carries its elements' errors in proportion.", "The formation energy is relative to bcc Cs, fcc Ir, Cl₂ molecules and F₂ molecules.", "Our list of phases has no other structure of this formula, so none was compared.", "Without a U, the gap in r²SCAN+rVV10 of a compound with moments on an open d shell can be several times too narrow.", "The magnetic orders were compared without spin–orbit coupling, which is strong on Ir, and can change which is lowest.", "r²SCAN+rVV10 can choose the wrong magnetic order, or give one to a crystal that really has none."], "caution": "Some of these results are doubtful; see the notes after them.", "values": {"formation_energy_eV_per_atom": -2.166, "energy_above_hull_meV_per_atom": 5, "cohesive_energy_eV_per_atom": 3.87, "band_gap_eV": 0.53, "gap_is_direct": true, "least_direct_gap_eV": 0.53, "density_g_per_cm3": 5.06, "volume_Å3_per_atom": 22.06, "magnetic_order": "ferromagnetic", "kind_of_order_is_decided_in_this_method": false, "net_moment_μB_per_formula_unit": 1.0, "formation_energy_with_spin_orbit_eV_per_atom": -2.19, "band_gap_with_spin_orbit_eV": 0.59, "dimensions_of_bonding": 3, "is_polar": false, "nearest_neighbours_Å": {"Ir–F": 1.93, "Ir–Cl": 2.34, "Cs–F": 3.25}, "neighbours": {"Cs": "8 F at 3.25 Å and 4 Cl at 3.48 Å [distorted CsF₈Cl₄ cuboctahedron]", "Ir": "4 F at 1.93 Å and 2 Cl at 2.34 Å [IrF₄Cl₂ octahedron]", "Cl": "1 Ir at 2.34 Å and 4 Cs at 3.48 Å", "F": "1 Ir at 1.93 Å and 4 Cs at 3.25 Å"}, "lowest_mixture_of_other_formulas": [{"formula": "Cs2IrF6", "space_group": "P-3m1", "share_of_atoms": 0.667, "formation_energy_eV_per_atom": -2.482, "structure_is_from": "the Materials Project"}, {"formula": "Cs2IrCl6", "space_group": "Fm-3m", "share_of_atoms": 0.333, "formation_energy_eV_per_atom": -1.55, "structure_is_from": "the Materials Project"}], "energy_above_that_mixture_meV_per_atom": 5}, "structure": {"cell": {"a": 6.937, "c": 8.253}, "sites": [["Cs", "4d", 0, 0.5, 0.25], ["Ir", "2a", 0, 0, 0], ["Cl", "4e", 0, 0, 0.2838], ["F", "8h", 0.1972, 0.1972, 0]], "relaxed_in": "r²SCAN+rVV10", "before_relaxation": {"source": "a calculated one from the Alexandria database", "space_group": "I4/mmm", "cell": {"a": 7.117, "c": 8.953}, "sites": [["Cs", "4d", 0, 0.5, 0.25], ["Ir", "2a", 0, 0, 0], ["Cl", "4e", 0, 0, 0.2627], ["F", "8h", 0.1954, 0.1954, 0]]}}, "notes_on_the_results": {"notes": ["Another state ties with parallel spins, which are shown by convention.", "The lowest orders that were compared lie within 1 meV per magnetic atom of each other, so in this method the crystal would order only below about 10 K, if at all, unless other pairs of spins couple more strongly.", "The magnetic order is undecided, since the lowest states are too close to rank with confidence.", "The gap depends on the order: in r²SCAN+rVV10 and on the same k-points, another state, with opposed spins and no net moment, has a gap that is 0.11 eV wider.", "The band gap is direct, at the zone-boundary point k = (0, 0, 1). Both edges of the gap belong to the minority spin. Here k is in the reciprocal axes of the conventional cell.", "Spin–orbit coupling takes its largest spin moment from 0.52 to 0.21 μB.", "The two runs' gaps are 0.62 eV with the coupling and 0.56 eV without it, and the gap that is given adds that change to the ground state's own.", "With spin–orbit coupling, Ir's spin density can point many ways within each atom, and r²SCAN has no unique form for that. The run with it takes the locally collinear form, which follows the spin's direction at each point. The gap and Ir's spin can depend strongly on that choice, and on the code. The projected form, which is our DFT code's default and takes only the spin along one axis, tends to give narrower gaps, and the multicollinear form wider ones. None is known to be the most accurate. We haven't tested this form's energies or densities of states against another code."], "on_the_method": {"known_error": "On compounds with a large volume per atom in our tests, it missed measured formation enthalpies by 0.06 eV per atom and volumes by 1.7% on average. Its competing phases and elements may have used any of our builds. Put on one zero, their energies agreed within 0.13 meV per atom in nine of ten, but about one magnetic run in fifty ended in another state."}}, "run_times": {"relaxation_and_ground_state": ["The learned potential PET-MAD, first guess at the structure, which DFT may not use (9 atoms): 13 s on 4 vCPUs (AMD EPYC).", "Our DFT code, r²SCAN+rVV10 single point, 12 runs: from 11 s (9 atoms, 75 k-points, spin-polarised) to 43 s (18 atoms, 48 k-points, spin-polarised, light settings) on 4 vCPUs (Intel Xeon), summing to 4.3 min.", "Our DFT code, r²SCAN+rVV10 single point, 4 runs (18 atoms, spin-polarised): from 4 s (32 k-points, light settings) to 14 s (48 k-points, light settings) on 16 vCPUs, summing to 44 s.", "Our DFT code, r²SCAN+rVV10 relaxation, 3 runs (spin-polarised): from 14 s (18 atoms, 54 k-points, 2 steps) to 16 s (18 atoms, 48 k-points, 7 steps) on 16 vCPUs (Intel Xeon), summing to 46 s.", "Our DFT code, r²SCAN+rVV10 single point with band energies (9 atoms, 192 k-points, bands at 66 k-points, spin-polarised): 18 s on 16 vCPUs (Intel Xeon).", "Our DFT code, r²SCAN+rVV10 single point with band energies (9 atoms, 192 k-points, bands at 10 k-points, spin-polarised): 39 s on 4 vCPUs (Intel Xeon).", "Our DFT code, r²SCAN+rVV10 single point with band energies (9 atoms, 75 k-points, bands at 8 k-points, spin-polarised): 24 s on 4 vCPUs (Intel Xeon).", "Our DFT code, r²SCAN+rVV10+SOC single point with band energies (9 atoms, 75 k-points, bands at 8 k-points, with a search for the band edges over many further k-points): 82 s on 4 vCPUs (Intel Xeon).", "Together these used 57 vCPU-minutes."]}}